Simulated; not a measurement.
{"formula": "SrTb2Fe2O7", "space_group": "P4_2/mnm", "property": "magnetic ordering temperature, exchange couplings and magnons", "method": {"name": "r²SCAN linear response, with a classical Monte Carlo", "program": "Our DFT code and UppASD 6.0.2", "known_error": "On insulators it came within a fifth of the measured ordering temperature for 10 of 16 in our first test, but within a quarter for only 3 of 11 in a second, where it gave 0.5 to 5 times the measured one."}, "notes": ["These values belong to the calculated collinear order, which may well not be the real one, and another order would have others.", "The spins are turned slightly, with all the electrons free to relax, and the energy is mapped on E = −Σ J e·e over pairs of unit vectors, so a positive J favours parallel spins.", "The magnons are from linear spin-wave theory without anisotropy.", "The response is on a k-mesh of 36 points, with 492 empty bands and a smearing of 0.05 eV.", "The response leaves out the U with which the crystal was relaxed.", "The Curie–Weiss temperature is much rougher than an ordering temperature, and can have the wrong sign where couplings compete.", "A coupling's neighbours are the number of such pairs that an atom of its first site has, on average.", "With the same couplings, quantum spins S would have mean-field and Curie–Weiss temperatures (S + 1)/S times as large as these classical ones.", "For Cr, Mn, Fe and Ni, r²SCAN's couplings are about 1.1 to 1.7 times too strong (judging by Alaei et al., arXiv:2504.15764). Classical spins order too low, which partly hides that in the temperature.", "The remaining notes are on the crystal's structure and ground state.", "Tb is calculated as trivalent, with its 4f electrons held in the core, so their moment and levels are left out. Its PAW file is pslibrary's, regenerated with an added f projector that was set by agreement with VASP.", "Tb's filled 4f level can really lie above the anions' bands, and narrow the gap greatly.", "In our tests on oxides, the gap in r²SCAN with a U missed measured ones by 0.5 eV on average, and was about as often too wide as too narrow.", "r²SCAN+U can choose the wrong magnetic order, or give one to a crystal that really has none."], "caution": "Some of these results are doubtful; see the notes after them.", "structure": {"cell": {"a": 5.514, "c": 19.5}, "sites": [["Sr", "4f", 0.2396, 0.2396, 0], ["Tb", "8j", 0.2235, 0.2235, 0.183], ["Fe", "8j", 0.2411, 0.2411, 0.4006], ["O", "4e", 0, 0, 0.091], ["O", "4e", 0, 0, 0.3713], ["O", "4g", 0.2918, 0.7082, 0], ["O", "8h", 0, 0.5, 0.1105], ["O", "8j", 0.3118, 0.3118, 0.2899]], "relaxed_in": "r²SCAN+U (U = 2.5 eV on Fe)", "starting_structure": "a calculated one from the Materials Project"}, "values": {"neel_temperature_without_4f_moments_K": 564, "mean_field_temperature_without_4f_moments_K": 1060, "curie_weiss_temperature_without_4f_moments_K": -1020, "model_keeps_the_order": true, "magnon_bandwidth_meV": 119, "fastest_magnon_speed_km_per_s": 44, "slowest_magnon_speed_km_per_s": 0.95, "mean_spins_with_what_they_induce_μB": {"Fe": 4.67}, "chief_couplings": [{"pair": "Fe–Fe", "distance_Å": 3.76, "neighbours": 1, "spins": "opposed", "J_meV": -53.5}, {"pair": "Fe–Fe", "distance_Å": 3.88, "neighbours": 1, "spins": "opposed", "J_meV": -70.0}, {"pair": "Fe–Fe", "distance_Å": 3.9, "neighbours": 2, "spins": "opposed", "J_meV": -51.6}, {"pair": "Fe–Fe", "distance_Å": 4.04, "neighbours": 1, "spins": "opposed", "J_meV": -41.1}, {"pair": "Fe–Fe", "distance_Å": 5.51, "neighbours": 4, "spins": "parallel", "J_meV": 0.5}, {"pair": "Fe–Fe", "distance_Å": 6.49, "neighbours": 4, "spins": "half opposed", "J_meV": -0.08}, {"pair": "Fe–Fe", "distance_Å": 7.8, "neighbours": 4, "spins": "parallel", "J_meV": 1.6}]}, "ground_state": {"method": "r²SCAN+U", "program": "our DFT code", "energy_above_hull_meV_per_atom": 0, "magnetic_order_without_4f_moments": "antiferromagnetic"}, "notes_on_the_results": {"notes": ["In this calculation it is an insulator. The 4f spins of Tb are left out, since those electrons are held in the core. So these results are for the other spins alone. In the real crystal the 4f spins couple to those, which can change the order, its temperature and its magnons, most where the other spins' own couplings are weak.", "All of one atom's couplings add up to: Fe +274 meV. In such a sum each counts as positive where it favours this order. The model fades them out between 7 and 14 Å, and each sum is of the faded ones, though the chief couplings are given whole. In the model, parallel spins lie 269 meV per spin above this order, with the structure held.", "In the model this order is stable against every small turn, so no spiral, canting or other order lies lower.", "In one direction its order has next to no stiffness, since its layers or chains are hardly coupled or since couplings cancel, and a lone layer or chain of such spins never quite orders. So the Monte Carlo's figure is only an estimate: the temperature at which the order spreads across the finite sample that was simulated, or across one of its layers. Whether and where the real crystal orders would depend on its anisotropy and on quantum fluctuations, which are left out."]}, "run_times": {"this_property": ["Our DFT code, r²SCAN single point (48 atoms, 32 k-points, spin-polarised, light settings): 20 s on 16 vCPUs (AMD EPYC).", "Our DFT code, r²SCAN single point with exchange couplings (48 atoms, 36 k-points, spin-polarised): 22 min on 16 vCPUs (AMD EPYC).", "UppASD, classical Heisenberg Monte Carlo temperature scan with the model's ground state and spin waves (8 spins and 644 couplings per cell, supercells of some thousands of spins): 73 s on 16 vCPUs (AMD EPYC).", "Together these used 6.2 vCPU-hours."]}}